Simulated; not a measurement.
{"formula": "PbNp2O8", "space_group": "C2/m", "property": "Mössbauer parameters", "of": {"nucleus": "237Np"}, "method": {"name": "r²SCAN", "program": "dft", "known_error": "In our tests its isomer shifts missed 6 measured ones by 6 mm/s on average, of a range of 92."}, "notes": ["The parameters are for atoms at rest. They are calculated with harder PAW data than usual. Velocities are for the γ ray of 59.54 keV. The coupling is eQVzz, for the ground level's tabulated quadrupole moment Q of +3886 mb (Stone, IAEA, INDC(NDS)-0833, 2021).", "The isomer shift is against NpAl₂, from the density at the nucleus by a straight line that is fitted to the measured shifts of 6 sites. So few sites, of which only one is in a metal, make the known error itself unsure. The one of Np(VI) was missed by 16 mm/s when it was left out of the fit. We haven't compared this nucleus's calculated couplings with measured ones.", "Spin–orbit coupling is left out, which can move the gradients at and beside Pb and Np. In our tests it moved some heavy elements' by next to nothing, and Bi's in Bi₂Se₃ by over half.", "Where the asymmetry is near 1, the signs and Vzz's axis say little.", "The remaining notes are on the crystal's structure and ground state.", "The ground state's two gaps alone don't show whether spin–orbit coupling has inverted the bands.", "Where empty 5f levels set the gap, that in r²SCAN can be far narrower than a hybrid functional's, and we haven't tested it against measurement.", "With spin–orbit coupling a gap in r²SCAN is usually too narrow, unless the bands are inverted, so it needn't be nearer the real one than the gap without."], "values": {"sites": {"Np": {"isomer_shift_mm_per_s": -71, "quadrupole_coupling_mm_per_s": -220.9, "Vzz_1e21_V_per_m2": -113, "asymmetry": 0.96, "Vzz_axis": "along b"}}}, "structure": {"cell": {"a": 9.296, "b": 6.791, "c": 5.735, "beta": 102.6}, "sites": [["Pb", "2a", 0, 0, 0], ["Np", "4i", 0.2972, 0, 0.5407], ["O", "4i", 0.2077, 0, 0.7899], ["O", "4i", 0.3948, 0, 0.3007], ["O", "8j", 0.1375, 0.2034, 0.3429]], "relaxed_in": "r²SCAN", "starting_structure": "a calculated one from the Alexandria database"}, "ground_state": {"method": "r²SCAN", "program": "dft", "energy_above_hull_meV_per_atom": 125, "magnetic_order": "none"}, "run_times": {"this_property": ["r²SCAN single point with electric field gradients (11 atoms, 245 k-points, 800 eV cutoff): 1.7 min on 4 vCPUs (Intel Xeon)."]}}